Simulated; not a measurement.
{"formula": "La3AgSiS7", "space_group": "P6_3", "property": "self-trapping of a carrier as a small polaron", "of": {"carrier": "hole"}, "method": {"name": "r²SCAN supercell at one k-point, searched from several distortions in PBEsol, with the carrier's self-interaction avoided by taking its energy from an orbital of the distorted, neutral cell and its forces from a run with a twentieth of it, and corrected for the cell's size", "program": "VASP 6.6.1, with our DFT code for the permittivities, and pydefect 0.10.1 for the correction", "known_error": "In 34 cases in oxides and halides, of which only three were free holes, it agreed with measurement on whether a carrier traps itself."}, "notes": ["The remaining notes are on the crystal's structure and ground state.", "r²SCAN puts Cu's and Ag's filled d levels too high, so such a compound's gap is typically 0.6 to 1.1 eV too narrow, and can close."], "caution": "Some of these results are doubtful; see the notes after them.", "values": {"trapping_energy_eV": null}, "structure": {"cell": {"a": 10.497, "c": 5.817}, "sites": [["Ag", "2a", 0, 0, 0], ["La", "6c", 0.121, 0.3596, 0.0363], ["Si", "2b", "1/3", "2/3", 0.6251], ["S", "2b", "1/3", "2/3", 0.2638], ["S", "6c", 0.0868, 0.2637, 0.5243], ["S", "6c", 0.1194, 0.5935, 0.7659]], "relaxed_in": "r²SCAN", "starting_structure": "a measured one from the Crystallography Open Database"}, "ground_state": {"method": "r²SCAN", "program": "our DFT code", "energy_above_hull_meV_per_atom": 0, "magnetic_order": "none"}, "notes_on_the_results": {"notes": ["The supercell has 48 atoms, and its images lie 10.5 Å apart. In that cell, at one mean-value k-point, away from Γ, VASP relaxed five starting distortions with PBEsol, and then with r²SCAN the two lowest that stayed localised. In r²SCAN, at that k-point, the undistorted cell's highest filled orbital is 71% on S, 18% on Ag and 10% on La, counting only what lies within spheres about the atoms. The hole's level is the energy of the highest filled orbital of the distorted, neutral cell.", "The numbers below aren't settled, and the hole may not be trapped at all, since it is spread over many atoms, and bound only by the correction for the cell's size.", "The hole may trap itself, but gains only 0.12 eV over a free one at the valence-band top, which is within this method's error. Its level lies 0.37 eV above that edge, and the distortion costs 0.25 eV of that.", "19% of its orbital is on one Ag, with 41% in all on four S, up to 5.2 Å away. The Ag's 3 bonds to S, of 2.44 Å, shorten by between 0.00 and 0.04 Å.", "These energies already include pydefect's correction for the cell's small size, mostly for the ions' polarisation beyond it. It lowers the hole's energy by 0.16 eV and deepens its level by 0.30 eV, but those parts depend on the supercell, and only the totals belong to the crystal. The correction uses a high-frequency permittivity of 6.4 to 6.5 by axis, and a static permittivity of 14.9 to 15.6 by axis.", "Hopping barrier: 0.02 eV, too small to resolve, since the hole's energy is about as low at a hop's midpoint as at its ends. Four kinds of hop between equivalent sites were calculated. On the easiest route across the crystal, the hardest hop moves the centre of the pair 5.47 Å. Tunnelling is left out. In our tests on holes in halides this method's barriers were on average 0.1 eV below measured ones, and at worst 0.3 below, and their order was no guide to the measured order."]}, "run_times": {"this_property": ["Our DFT code, r²SCAN single point (24 atoms, 36 k-points): 22 s on 4 vCPUs (AMD EPYC).", "Our DFT code, r²SCAN DFPT Γ-point phonons, permittivity and Born charges with their ground state (24 atoms, 45 k-points, further k-points of its own for the field's response): 2.6 min on 16 vCPUs (AMD EPYC).", "pydefect, finite-size charge corrections, 11 runs: 2 to 5 s each on 4 vCPUs (AMD EPYC), summing to 38 s."]}}